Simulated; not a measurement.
{"step": "SiHN(C(CH3)(NCH3))(CH3)* → SiN(C(CH3)(NCH3))(CH3)* + H*", "face": "IrSi(011)", "about": "Part of a network of reactions for the thermal atomic layer deposition of IrSi on itself. The slab was cut from the crystal at rev-vdW-DF2's lattice (a = 5.556, b = 3.295, c = 6.265 Å), and is 7.4 Å thick, with its lowest 50% of atoms held and Si outermost. In rev-vdW-DF2 it had the lowest surface energy, by only 1 to 3%, of 38 endings of 9 low-index faces that aren't polar, each in its smallest cell, at chemical potentials midway between those of the film's equilibria with its two neighbouring solids. In rev-vdW-DF2's tests of this slab with Cl, CO and an adatom, a finer k-mesh than the energies' moved an energy of adsorption by up to 0.03 eV (1.6%), and more held layers by 0.07 eV (4.1%), where the percentages are of those energies' mean size.", "method": "Plane-wave PAW DFT in our DFT code. rev-vdW-DF2 made the structures and vibrations, from starts that learned potentials proposed, and r²SCAN+rVV10, optB88-vdW and RPBE are single points on those structures. optB88-vdW is close kin to rev-vdW-DF2, so their agreement shows little, and RPBE has no dispersion, so it binds large fragments too weakly. A star marks what is adsorbed. Each fragment is alone in its cell on a clean face, where a film that grows is crowded and rough. Energies are electronic, with no zero-point energy unless they say so. The slab is Ir48Si48, with its lowest 48 atoms held, in a cell of 1.57 nm² by 25 Å, with a dipole correction. Its k-mesh is 2×2 shifted for structures and 2×2 shifted for energies, which are extrapolated from a Gaussian smearing of 0.2 eV. Each energy had a search for lower electronic states. rev-vdW-DF2's also tested for a magnet, and the other methods have spin only where it found one. Wavenumbers are with the slab held still, so by the reduced mass the stretch of a bond to one of its atoms is too low, by up to about half where that atom is much the lighter. Reactants and products are each at their lowest found, and apart, from runs that aren't among those timed here. Atoms count as bonded within 1.22 times the sum of their covalent radii plus 0.1 Å, and hollows of different stacking aren't told apart.", "search": "The learned potential PET-MAD began 18 scans and 40 guesses with the bonds half made, and refined the lowest, which it also tried at 24 other places. Another learned potential climbed from 32 copies of the lowest tops. DFT tried 3 of the lowest paths, and a lower one may exist. Moves between sites and conformers are taken to be faster than the step. One calculator jumped between all these structures, which is the likely cause of any warning on its trajectory's energy.", "known_errors": ["Against 15 barriers of small molecules on Ru, Rh, Ir and NiAl, derived from measurements (three are those of functionals that match molecular beams, one of them RPBE), the mean absolute error was 0.41 eV (46% of the mean size) in rev-vdW-DF2, 0.50 (55%) in r²SCAN+rVV10, 0.35 (39%) in optB88-vdW and 0.16 (18%) in RPBE. On average rev-vdW-DF2 put the 7 from the gas 0.56 eV (77%) too low, the 5 splittings on the surface 0.29 eV (31%) too low and the 3 recombinations 0.28 eV (22%) too high. In rev-vdW-DF2, 29 differences between them of over 0.2 eV (0.87 on average) were 58% off, and 86% had the right sign. So rev-vdW-DF2 missed our pass mark (0.2 eV and 25%, with differences under 50% off and 85% right in sign). RPBE met it. Trends between faces are barely tested. No measured case had a halogen, a precursor or a large ligand, or was on Mo or a silicide.", "A random 162 steps were searched again on PET-MAD alone, about three times as hard and from another seed. In rev-vdW-DF2 its top was over 0.1 eV lower (about 14% of a typical barrier) in 24, and that much higher in 11. Only 10 of the lower ones were converged saddles that lead to the products, and those were at most 0.5 eV lower.", "As a test of the program alone, VASP made r²SCAN+rVV10 single points on the same structures for 1099 steps of smaller fragments without spin. Its barriers differed from our DFT code's by a mean 0.004 eV (0.6% of their mean size), and by at most 0.03."], "outcome": "The top is a saddle that was converged on DFT's forces, with a negative curvature along its mode. DFT relaxations from its two sides gave the structures before and after it. Those could stop at 0.05 eV/Å, so either may be a shelf and no true minimum.", "top_above_the_reactants_eV": {"rev-vdW-DF2": 0.62, "r²SCAN+rVV10": 0.68, "optB88-vdW": 0.72, "RPBE": 0.5, "range": "0.22 eV, 35% of their mean size (0.10 eV without RPBE)"}, "reaction_energy_eV": {"rev-vdW-DF2": -0.03, "r²SCAN+rVV10": -0.05, "optB88-vdW": 0.05, "RPBE": -0.25, "range": "0.30 eV, of values near zero (0.10 eV without RPBE)", "signs": "differ"}, "rates": {"about": "By transition-state theory, at kT/h over the highest in free energy of the top and the two sides, with no tunnelling, diffusion or count of equivalent paths. Where two fragments meet, a constant is per site, and is to be multiplied by both coverages. The adsorbate's atoms vibrate harmonically on a rigid slab, with imaginary modes and those under 50 cm⁻¹ raised to that, which understates the entropy of what is loosely bound.", "°C": [200, 300, 400], "forward": {"rev-vdW-DF2_zero_point_change_to_the_top_eV": -0.09, "rev-vdW-DF2_prefactor_over_the_top_at_300_°C_per_s": "7.2e+12", "log10_rate_constant_per_s": {"rev-vdW-DF2": [7.1, 8.1, 8.9], "r²SCAN+rVV10": [6.5, 7.6, 8.4], "optB88-vdW": [6.1, 7.3, 8.2], "RPBE": [8.5, 9.3, 9.9], "range": [2.4, 2.0, 1.7], "range_without_RPBE": [1.0, 0.8, 0.7]}}, "backward": {"rev-vdW-DF2_zero_point_change_to_the_top_eV": -0.06, "rev-vdW-DF2_prefactor_over_the_top_at_300_°C_per_s": "2.7e+12", "log10_rate_constant_per_s": {"rev-vdW-DF2": [6.1, 7.2, 8.0], "r²SCAN+rVV10": [5.2, 6.5, 7.4], "optB88-vdW": [5.9, 7.0, 7.9], "RPBE": [5.1, 6.4, 7.3], "range": [1.0, 0.8, 0.7], "range_without_RPBE": [0.9, 0.7, 0.6]}}}, "in_rev-vdW-DF2": {"apart": {"SiHN(C(CH3)(NCH3))(CH3)*": "N to 1 Si; Si to 2 Ir", "SiN(C(CH3)(NCH3))(CH3)*": "N to 1 Si; Si to 4 Ir and 2 Si", "H*": "H to 1 Ir"}, "along_the_path": {"before": {"eV_against_the_top_on_the_structures_mesh": -0.36, "parting_Si16–H17_Å": 1.5, "bonded": "N to 1 Si; Si to 2 Ir and 1 Si"}, "top": {"eV_against_the_top_on_the_structures_mesh": 0.0, "parting_Si16–H17_Å": 1.83, "bonded": "N to 1 Si; Si to 3 Ir and 2 Si; H to 1 Si"}, "after": {"eV_against_the_top_on_the_structures_mesh": -0.35, "parting_Si16–H17_Å": 3.09, "bonded": "N to 1 Si; Si to 3 Ir and 3 Si; H to 1 Si"}}, "at_the_top": {"bonds_to_the_slab_Å": {"N5–Si(s)": [1.86], "Si16–Ir(s)": [2.37, 2.45, 2.58], "Si16–Si(s)": [2.6, 2.75], "H17–Si(s)": [1.7]}, "own_bonds_Å": {"C1–N5": 1.48, "N5–C6": 1.34, "C6–C7": 1.5, "C6–N11": 1.35, "N11–C12": 1.47, "N11–Si16": 1.82, "Si16–H17": 1.83}, "bader_charge_e": 0.11, "bader_charges_e": {"C1": 0.3, "N5": -1.37, "C6": 1.01, "C7": 0.02, "N11": -1.4, "C12": 0.32, "Si16": 1.55}, "work_function_eV": {"clean": 4.95, "with_it": 3.64}, "d_band_centre_of_the_bonded_atoms_when_clean_eV": -2.12, "largest_move_of_a_slab_atom_Å": 0.21, "wavenumbers_cm-1": "318i 45 71 102 107 119 179 199 201 227 250 281 308 328 373 426 472 523 572 669 697 847 968 1004 1025 1082 1091 1117 1142 1157 1291 1349 1366 1384 1413 1416 1433 1443 1447 1453 1469 1503 2929 2931 2951 2993 3002 3012 3015 3036 3075", "structure_Å": "C1 0.00 0.00 2.60; H2 0.68 -0.20 1.77; H3 0.47 0.76 3.24; H4 -0.13 -0.94 3.16; N5 -1.28 0.48 2.05; C6 -2.31 0.68 2.88; C7 -2.14 0.36 4.34; H8 -2.27 -0.72 4.52; H9 -1.13 0.63 4.68; H10 -2.86 0.90 4.96; N11 -3.52 1.12 2.46; C12 -4.68 1.05 3.36; H13 -5.59 1.17 2.75; H14 -4.67 1.86 4.12; H15 -4.74 0.08 3.86; Si16 -3.87 1.83 0.82; H17 -4.88 3.20 1.49; Si(s) -1.23 0.60 0.20; Si(s) -4.17 2.52 -1.66; Ir(s) -3.49 0.18 -0.85; Ir(s) -2.04 2.80 -0.48; Ir(s) -5.99 1.31 -0.56; Si(s) -5.82 3.65 0.14"}}, "run_times": ["a search for a fragment's poses with the learned potential PET-MAD (113 atoms): 1,235 s on 16 vCPUs (Intel Xeon).", "a search for a step's saddles with the learned potential PET-MAD (113 atoms): 765 s on 16 vCPUs (AMD EPYC).", "rev-vdW-DF2 search for a saddle and its ends in our DFT code, with the learned potential PET-MAD choosing the steps, 2 runs (113 atoms): 888 to 1,444 s each on 16 vCPUs (Intel Xeon).", "rev-vdW-DF2 relaxation of a slab in our DFT code (96 atoms): 55 s on 16 vCPUs (AMD EPYC).", "rev-vdW-DF2 single point on a slab in our DFT code, with a search for lower electronic states, 3 runs (96 to 113 atoms): 29 to 266 s each on 16 vCPUs (AMD EPYC).", "r²SCAN+rVV10 single point on a slab in our DFT code, with a search for lower electronic states, 2 runs (96 to 113 atoms): 116 to 158 s each on 16 vCPUs (AMD EPYC).", "optB88-vdW single point on a slab in our DFT code, with a search for lower electronic states, 2 runs (96 to 113 atoms): 31 to 84 s each on 16 vCPUs (AMD EPYC, Intel Xeon).", "RPBE single point on a slab in our DFT code, with a search for lower electronic states, 2 runs (96 to 113 atoms): 21 to 60 s each on 16 vCPUs (AMD EPYC).", "searches for saddles and their ends with a learned potential, and not DFT (113 atoms): 41 s on one shared H100.", "rev-vdW-DF2 force constants of an adsorbate by finite differences in our DFT code, 3 runs (113 atoms): 734 to 1,958 s each on 16 vCPUs (AMD EPYC, Intel Xeon)."]}